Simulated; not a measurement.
{"formula": "Sr2HgF6", "space_group": "Immm", "property": "refractive index and optical absorption", "method": {"name": "r²SCAN by independent particles, moved to HSE06's gap, without excitons, local fields, phonons or spin–orbit coupling", "program": "dft", "known_error": "In our tests on 54 crystals with direct gaps over 1.2 eV, it missed the refractive index measured below the gap by 3% on average, while Abbe numbers were about a quarter too high, and absorption near the edge was often only half the measured."}, "notes": ["If p, d or f levels of Hg form a band edge, spin–orbit coupling mixes them, which can brighten a weak or forbidden transition, though not one that parity forbids.", "The onsets rest on HSE06's gap, which is too narrow in such halides, and leave out excitons, which lower a real edge and so take back part of that error. In our tests on five, that gap lay from 1.5 eV under the measured edge of absorption to 0.3 above it.", "The remaining notes are on the crystal's structure and ground state.", "The gap of a halide in r²SCAN is typically 25 to 35% too narrow, by our tests.", "With spin–orbit coupling a gap in r²SCAN is usually too narrow, so it needn't be nearer the real one than the gap without."], "caution": "Some of these results are doubtful; see the notes after them.", "structure": {"cell": {"a": 4.045, "b": 5.708, "c": 12.101}, "sites": [["Sr", "4i", 0, 0, 0.3347], ["Hg", "2a", 0, 0, 0], ["F", "4h", 0, 0.2587, 0.5], ["F", "8l", 0, 0.2456, 0.1634]], "relaxed_in": "r²SCAN", "starting_structure": "a calculated one from the Alexandria database"}, "values": {"refractive_index_at_long_wavelengths": 1.56, "electronic_permittivity": 2.42, "refractive_index_at_589_nm": 1.57, "birefringence_at_long_wavelengths": 0.004, "birefringence_at_589_nm": 0.005, "abbe_number": 58, "onset_of_direct_absorption_at_1_per_μm_eV": 5.94, "onset_above_band_gap_eV": 0.9, "onset_of_direct_absorption_at_10_per_μm_eV": 6.16, "direct_absorption_at_589_nm_per_μm": 0, "efficiency_of_an_ideal_solar_cell_0.5_μm_thick_by_direct_absorption_percent": 0.0}, "ground_state": {"method": "r²SCAN", "program": "dft", "energy_above_hull_meV_per_atom": 7, "magnetic_order": "none"}, "notes_on_the_results": {"notes": ["Every transition is moved up by 1.39 eV, which makes the least direct gap 5.05 eV, as in HSE06. That is also its band gap, to within 0.02 eV.", "The transition across r²SCAN's least direct gap, at Γ, is forbidden or nearly so: its Kane energy 2|p|²/m is under 0.01 eV. The first transition at that point whose mean Kane energy is 1 eV or more lies 0.93 eV higher.", "Direct absorption that is under 1 per μm, but can still matter in a thick piece, begins at the least direct gap of 5.05 eV.", "The polarisations' onsets lie close together: their spread, from where one reaches 1 per μm to where all do, is 0.06 eV.", "Up to 12 eV, the mean ε₂, smoothed by 0.1 eV, has peaks of 1.3 at 7.1 eV, 1.2 at 8.3 eV and 0.89 at 11.0 eV.", "Spin–orbit coupling, which is left out, narrows the least direct gap by 0.15 eV, and may move the onsets by as much."]}, "run_times": {"this_property": ["HSE06 single point with band energies (9 atoms, 48 k-points, bands at 3 k-points): 7 s on 16 vCPUs (AMD EPYC).", "r²SCAN single point with independent-particle optics (9 atoms, 128 k-points, 81 bands, k·p interpolation between the k-points): 42 s on 4 vCPUs (AMD EPYC).", "r²SCAN single point with independent-particle optics (9 atoms, 128 k-points, 1 k-point for the optics, 27 empty bands): 10 s on 4 vCPUs (AMD EPYC).", "Together these used 5.3 vCPU-minutes."]}}